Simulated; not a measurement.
{"formula": "Ti5Al3", "space_group": "Cmmm", "property": "Bader charges", "method": {"name": "r²SCAN, with Bader's analysis of the density", "program": "our DFT code", "known_error": "In our tests on over 100 crystals, our DFT code's and VASP's mean charges of an element differed by 0.01 e in the median, and by about 0.3 e at most, in perchlorates, where our DFT code's match a calculation with all the electrons."}, "notes": ["Sites are numbered by element in the order of the structure's list, and are given only where an element's atoms differ by 0.05 e or more.", "A Bader charge is not an oxidation state: in a salt it's usually smaller, and in an alloy it also counts how the atoms share the space.", "Our own script averages the atoms' charges, and gives any maximum of the density on a bond between two like atoms of a non-metal or metalloid to those atoms.", "Electrons between the atoms, as in an electride, count as an atom's unless the density has a maximum there."], "caution": "The crystal's structure or ground state is in some doubt; see the notes after the results.", "structure": {"cell": {"a": 7.872, "b": 8.316, "c": 4.002}, "sites": [["Ti", "2a", 0, 0, 0], ["Ti", "4e", 0.25, 0.25, 0], ["Ti", "4j", 0, 0.235, 0.5], ["Al", "2b", 0.5, 0, 0], ["Al", "4h", 0.2572, 0, 0.5]], "relaxed_in": "r²SCAN", "starting_structure": "a calculated one from the Alexandria database"}, "values": {"mean_charges_e": {"Ti": 0.56, "Al": -0.93}, "charges_of_unlike_sites_e": {"Ti1": 0.45, "Ti2": 0.6, "Ti3": 0.56, "Al1": -0.64, "Al2": -1.07}, "mean_basin_volumes_Å3": {"Ti": 14.0, "Al": 20.3}}, "ground_state": {"method": "r²SCAN", "program": "our DFT code", "energy_above_hull_meV_per_atom": 43, "magnetic_order": "antiferromagnetic", "kind_of_order_is_decided_in_this_method": false}, "notes_on_the_results": {"notes": ["The remaining notes are on the crystal's structure and ground state.", "The magnetic order is undecided, since the lowest states are too close to rank with confidence. Only some starts reach its moments, and DFT often gives such a metal moments that the real one lacks, so this one's may not be real."]}, "run_times": {"this_property": ["Our DFT code, r²SCAN single point with Bader charges (16 atoms, 400 k-points, spin-polarised): 48 s on 16 vCPUs (AMD EPYC)."]}}